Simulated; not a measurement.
{"formula": "Zr2MoRh", "space_group": "Fm-3m", "property": "Bader charges", "method": {"name": "r²SCAN, with Bader's analysis of the density", "program": "our DFT code", "known_error": "In our tests on over 100 crystals, our DFT code's and VASP's mean charges of an element differed by 0.01 e in the median, and by about 0.3 e at most, in perchlorates, where our DFT code's match a calculation with all the electrons."}, "notes": ["A Bader charge is not an oxidation state: in a salt it's usually smaller, and in an alloy it also counts how the atoms share the space.", "Our own script averages the atoms' charges, and gives any maximum of the density on a bond between two like atoms of a non-metal or metalloid to those atoms.", "Electrons between the atoms, as in an electride, count as an atom's unless the density has a maximum there."], "structure": {"cell": {"a": 6.586}, "sites": [["Zr", "8c", 0.25, 0.25, 0.25], ["Mo", "4a", 0, 0, 0], ["Rh", "4b", 0.5, 0.5, 0.5]], "relaxed_in": "r²SCAN", "starting_structure": "a calculated one from the Alexandria database"}, "values": {"mean_charges_e": {"Zr": 1.35, "Mo": -0.98, "Rh": -1.71}, "mean_basin_volumes_Å3": {"Zr": 13.9, "Mo": 21.2, "Rh": 22.3}}, "ground_state": {"method": "r²SCAN", "program": "our DFT code", "energy_above_hull_meV_per_atom": 40, "magnetic_order": "none"}, "run_times": {"this_property": ["Our DFT code, r²SCAN single point with Bader charges (4 atoms, 14×14×14 k-mesh): 9 s on 4 vCPUs (AMD EPYC)."]}}